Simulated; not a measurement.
{"formula": "Ba4Ga4SnSe12", "space_group": "P-42_1c", "property": "an insulator's band gap by Slater's half-occupation idea, a semilocal stand-in for GW", "method": {"name": "the DFT-1/2 method, starting from the crystal as relaxed in r²SCAN+rVV10", "program": "VASP 6.6.1; Quantum ESPRESSO 7.5 for the free atoms' tabulated potentials", "run_in": "PBEsol-1/2", "in_general": "Ferreira, Marques and Teles's method (2008) adds to PBEsol the change in an atom's potential on losing half an electron, cut off to give the widest gap. It is self-consistent, without spin–orbit coupling. Against Tran and Blaha's measured gaps (2017), ours average 0.3 eV too wide for 32 semiconductors (at worst 1.0), and too narrow for five wide-gap oxides (0.5), seven wide-gap halides (1.0), and copper(I) oxide and halides (0.9). Quantum ESPRESSO's atomic code gives that change in the potential, and VASP the levels. Our own scripts trim the change, add it to the PAW data, choose the shells and radii, and find the band edges.", "caveats": ["Its base functional and its rule for d shells were kept here partly because the alternatives overshot measured gaps further, and this crystal may have been among those compared."]}, "caution": "Some of these results are doubtful; see the notes after them.", "values": {"band_gap_in_PBEsol-1/2_in_eV": 2.05, "excess_of_the_least_direct_gap_over_the_band_gap_in_PBEsol-1/2_in_eV": 0.01}, "structure": {"cell": {"a": 13.663, "c": 6.487}, "sites": [["Ba", "8e", 0.0207, 0.3062, 0.4534], ["Ga", "8e", 0.1431, 0.7556, 0.9477], ["Sn", "2a", 0, 0, 0], ["Se", "8e", 0.0138, 0.6417, 0.9559], ["Se", "8e", 0.0919, 0.8947, 0.7422], ["Se", "8e", 0.1961, 0.794, 0.2924]], "relaxed_in": "r²SCAN+rVV10", "starting_structure": "a measured one from the Crystallography Open Database"}, "notes_on_the_results": {"notes": ["Band gap in PBEsol-1/2, by VASP, on the structure that r²SCAN+rVV10 gave: 2.05 eV, indirect, from a point near k = (0.17, 0.17, 0.14) to Γ. At their nearest, the two edges' k-points lie 0.18 Å⁻¹ apart. The least direct gap is 2.06 eV, at Γ. Here k is in the reciprocal axes of the conventional cell.", "In plain PBEsol, the valence top's projection on the atoms' orbitals is 93% Se p. Half an electron was taken from Se 4p.", "The radius was scanned on a coarser k-mesh, where plain PBEsol gives a gap of 1.44 eV. With Se 4p's potential cut off at 1.66, 1.94 and 2.27 Å, the gap is 1.90, 2.05 and 1.98 eV, so 2.00 Å was taken, at the peak of a curve through those.", "With the correction, the projection is 96% Se p at the valence top, and 46% Se p and 35% Sn s at the conduction bottom. Both edges have much Se p in them. The correction lowers all of a shell's orbitals alike, so the method is unreliable for such a gap.", "Band gap in r²SCAN+rVV10 itself, by our DFT code in the ground state: 1.93 eV, direct, at Γ."], "on_the_method": {"caveats": ["With the correction, the projection is 96% Se p at the valence top, and 46% Se p and 35% Sn s at the conduction bottom. Both edges have much Se p in them. The correction lowers all of a shell's orbitals alike, so the method is unreliable for such a gap."]}}, "run_times": {"this_calculation": ["VASP, PBEsol-1/2 ground state and band-edge search, with the coarser runs that choose the correction (42 atoms, 8 k-points): 36 min on 60 vCPUs (Intel Xeon)."]}}